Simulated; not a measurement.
{"formula": "BaCoRuGe2", "space_group": "I-4m2", "property": "magnetic moments under pressure", "method": {"name": "r²SCAN, from cells of slightly less and more volume with the shape and atoms relaxed, at 0 K", "program": "dft", "known_error": "In our tests of r²SCAN on three strongly magnetic metals, the net moment's fall with pressure was within 12% of the measured one in two of them, but three times too small in YFe₂, and in 29 crystals whose d ln m/d ln V was 1 or more, another meta-GGA found no magnetic order in half, and typically differed by a factor of two in the rest."}, "notes": ["The remaining notes are on the crystal's structure and ground state.", "r²SCAN puts the magnetic metals Cr, Fe and Co too low in energy beside many of their compounds, so one that has been made can seem unstable, most of all where that element is among its competing phases."], "caution": "The crystal's structure or ground state is in some doubt; see the notes after the results.", "values": {"log_moment_slope_with_log_volume": 15.9, "hydrostatic_bulk_modulus_GPa": 58.8}, "structure": {"cell": {"a": 4.185, "c": 11.68}, "sites": [["Ba", "2a", 0, 0, 0], ["Co", "2c", 0, 0.5, 0.25], ["Ru", "2d", 0, 0.5, 0.75], ["Ge", "4e", 0, 0, 0.346]], "relaxed_in": "r²SCAN", "starting_structure": "a calculated one from the Alexandria database"}, "ground_state": {"method": "r²SCAN", "program": "dft", "energy_above_hull_meV_per_atom": 53, "magnetic_order": "antiferromagnetic", "kind_of_order_is_decided_in_this_method": false}, "notes_on_the_results": {"notes": ["With 2% less and more volume (steps of 0.02 in ln V), and the shape and atoms relaxed, in the same magnetic order, the pressure changes by +1.22 and −1.13 GPa, which is a bulk modulus of 58.8 GPa. Each 1% of volume changes a by 0.13% and c by 0.74%.", "The integral of the spin density's size, which is 0.14 μB per atom, changes by −38.22% when squeezed and by +25.56% when stretched, so d ln m/d ln V is 15.94.", "The remaining notes are on the crystal's structure and ground state.", "The magnetic order is undecided, since the lowest states are too close to rank with confidence. Only some starts reach its moments, and DFT often gives such a metal moments that the real one lacks, so this one's may not be real."]}, "run_times": {"this_property": ["r²SCAN relaxation in a fixed cell, 11 runs (10 atoms, 480 k-points, spin-polarised): from 49 s (2 steps) to 2.2 min (4 steps) on 16 vCPUs, summing to 16 min."]}}